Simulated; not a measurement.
{"formula": "CaCu8Sn3", "space_group": "P3m1", "property": "Bader charges", "method": {"name": "r²SCAN, with Bader's analysis of the density", "program": "our DFT code", "known_error": "In our tests on over 100 crystals, our DFT code's and VASP's mean charges of an element differed by 0.01 e in the median, and by about 0.3 e at most, in perchlorates, where our DFT code's match a calculation with all the electrons."}, "notes": ["Sites are numbered by element in the order of the structure's list, and are given only where an element's atoms differ by 0.05 e or more.", "A Bader charge is not an oxidation state: in a salt it's usually smaller, and in an alloy it also counts how the atoms share the space.", "Our own script averages the atoms' charges, and gives any maximum of the density on a bond between two like atoms of a non-metal or metalloid to those atoms.", "Electrons between the atoms, as in an electride, count as an atom's unless the density has a maximum there.", "The values leave out spin–orbit coupling.", "The remaining notes are on the crystal's structure and ground state.", "r²SCAN puts grey tin, the reference for Sn, about 0.1 eV per atom too far below white tin, the metal (against the real difference in Mehl et al., arXiv:2010.07168). So a metal's formation energy can be about 0.1 eV too high for each Sn atom, as our fit to measured intermetallics also finds, with a wide scatter. That changes its energy above the hull only where elemental Sn is a competing phase."], "structure": {"cell": {"a": 5.081, "c": 8.307}, "sites": [["Ca", "1a", 0, 0, 0], ["Cu", "1b", "1/3", "2/3", 0.0687], ["Cu", "1b", "1/3", "2/3", 0.5651], ["Cu", "3d", 0.1661, 0.8339, 0.3222], ["Cu", "3d", 0.5, 0.5, 0.8097], ["Sn", "1a", 0, 0, 0.6247], ["Sn", "1c", "2/3", "1/3", 0.1224], ["Sn", "1c", "2/3", "1/3", 0.5066]], "relaxed_in": "r²SCAN", "starting_structure": "a calculated one from the Alexandria database"}, "values": {"mean_charges_e": {"Ca": 1.31, "Cu": -0.2, "Sn": 0.09}, "charges_of_unlike_sites_e": {"Cu1": -0.25, "Cu2": -0.14, "Cu3": -0.16, "Cu4": -0.24, "Sn1": 0.13, "Sn2": -0.11, "Sn3": 0.26}, "mean_basin_volumes_Å3": {"Ca": 12.2, "Cu": 13.8, "Sn": 21.0}}, "ground_state": {"method": "r²SCAN", "program": "our DFT code", "energy_above_hull_meV_per_atom": 126, "magnetic_order": "none"}, "run_times": {"this_property": ["Our DFT code, r²SCAN single point with Bader charges (12 atoms, 576 k-points): 36 s on 4 vCPUs (AMD EPYC)."]}}